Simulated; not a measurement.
{"formula": "C7H15N3O6", "space_group": "P1", "property": "band gap", "method": {"name": "HSE06, without phonons or spin–orbit coupling, but for the values that name the coupling", "program": "dft", "known_error": "In our tests on crystals of molecules or rare-gas atoms, HSE06's gap was 2 to 4.6 eV narrower than our G₀W₀'s and 3.8 narrower than one measured band gap, though 0.3 above one edge of absorption."}, "notes": ["HSE06's band edges were sought on its k-mesh, at points where the ground state's bands lie at or near their edges, and where its own levels pointed to a narrower gap. So a place that symmetry doesn't fix is usually taken from those bands, and is only rough.", "Coordinates of k are in the reciprocal axes of the conventional cell."], "values": {"band_gap_eV": 6.31, "gap_type": "indirect", "valence_top_at": "zone-boundary point k = (0.5, 0, −0.5)", "conduction_bottom_at": "zone-boundary point k = (0.5, −0.5, 0)", "least_direct_gap_eV": 6.34, "least_direct_gap_at": "near k = (−0.47, 0.23, 0.32)", "band_gap_with_spin_orbit_eV": 6.31}, "structure": {"cell": {"a": 4.691, "b": 7.338, "c": 8.365, "alpha": 114.17, "beta": 90.57, "gamma": 105.3}, "sites": [["C", "1a", 0, 0, 0], ["C", "1a", 0.0414, 0.7876, 0.8958], ["C", "1a", 0.1195, 0.1579, 0.9216], ["C", "1a", 0.287, 0.6884, 0.3113], ["C", "1a", 0.3389, 0.4883, 0.1766], ["C", "1a", 0.5007, 0.8755, 0.2957], ["C", "1a", 0.9243, 0.0839, 0.7477], ["H", "1a", 0.0556, 0.6856, 0.2917], ["H", "1a", 0.1272, 0.064, 0.1311], ["H", "1a", 0.2032, 0.2045, 0.4383], ["H", "1a", 0.2355, 0.8017, 0.5763], ["H", "1a", 0.2561, 0.555, 0.4912], ["H", "1a", 0.3486, 0.1633, 0.8963], ["H", "1a", 0.4456, 0.8674, 0.1656], ["H", "1a", 0.5713, 0.7587, 0.5367], ["H", "1a", 0.5704, 0.0964, 0.5451], ["H", "1a", 0.5932, 0.6446, 0.861], ["H", "1a", 0.7282, 0.8645, 0.3061], ["H", "1a", 0.7663, 0.9887, 0.0158], ["H", "1a", 0.8191, 0.4765, 0.7945], ["H", "1a", 0.8826, 0.2352, 0.4337], ["H", "1a", 0.911, 0.3898, 0.0609], ["O", "1a", 0.0935, 0.3007, 0.4387], ["O", "1a", 0.2942, 0.7708, 0.8655], ["O", "1a", 0.4837, 0.0703, 0.4245], ["O", "1a", 0.5799, 0.454, 0.1904], ["O", "1a", 0.7441, 0.181, 0.7395], ["O", "1a", 0.9434, 0.9184, 0.6236], ["N", "1a", 0.1139, 0.3633, 0.0468], ["N", "1a", 0.3443, 0.7017, 0.4917], ["N", "1a", 0.7991, 0.6236, 0.8495]], "relaxed_in": "r²SCAN+rVV10", "starting_structure": "a measured one from the Crystallography Open Database"}, "ground_state": {"method": "r²SCAN+rVV10", "program": "dft", "energy_above_hull_meV_per_atom": 120, "band_gap_eV": 5.0, "magnetic_order": "none"}, "notes_on_the_results": {"notes": ["Spin–orbit coupling doesn't change the gap in r²SCAN on this structure, and so is taken not to change HSE06's."]}, "run_times": {"this_property": ["HSE06 single point with band energies (31 atoms, 24 k-points, bands at 6 k-points): 21 s on 16 vCPUs (AMD EPYC).", "r²SCAN single point, 2 runs (31 atoms): 6 s (45 k-points) and 16 s (160 k-points) on 16 vCPUs (AMD EPYC).", "r²SCAN single point with band energies, 2 runs (31 atoms, 45 k-points): 12 s (bands at 153 k-points) and 13 s (bands at 67 k-points) on 16 vCPUs (AMD EPYC).", "r²SCAN+SOC single point with band energies (31 atoms, 45 k-points, with a search for the band edges over many further k-points): 41 s on 16 vCPUs (AMD EPYC).", "Together these used 29 vCPU-minutes.", "Of these, the runs added for a study of the band edges with spin–orbit coupling (methods run: r²SCAN, r²SCAN+SOC) used 23 vCPU-minutes.", "A calculation may also rest on runs that weren't added for it."]}}